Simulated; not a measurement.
{"formula": "KFeTi2O6", "space_group": "C2/c", "property": "magnetic ground state among collinear orders", "method": {"name": "r²SCAN+U (U = 2.5 eV on Fe and 1.4 eV on Ti)", "program": "dft", "known_error": "On oxides and halides with a U in our tests, it told rightly whether a magnet has a net moment or is an antiferromagnet in 158 of 184, missed measured ordered moments by 0.3 μB on average, and gave an order to 10 of 11 that really have none. Its competing phases and elements may have used any of our builds. Put on one zero, their energies agreed within 0.13 meV per atom in nine of ten, but about one magnetic run in fifty ended in another state."}, "notes": ["The moments are spins alone, and a site's is that within a sphere whose radius is about 0.4 of its atom's shortest bond.", "A label such as O1 counts that element's sites, in the structure's order.", "In our tests on oxides, the gap in r²SCAN with a U missed measured ones by 0.5 eV on average, and was about as often too wide as too narrow."], "caution": "Some of these results are doubtful; see the notes after them.", "values": {"magnetic_order": "antiferromagnetic", "kind_of_order_is_decided_in_this_method": true, "net_moment_μB_per_formula_unit": 0.0, "site_moments_μB": {"Fe": [3.77, -3.77], "O1": [0.12, -0.12], "O3": [0.13, -0.13]}, "list_of_orders": [{"order": "the ground state's order (spins opposed in all of the Fe–Fe pairs at 4.62 Å, half at 5.57 Å and half at 7.40 Å)", "energy_meV_per_magnetic_atom": -5.3}, {"order": "spins opposed in all of the Fe–Fe pairs at 4.62 Å, none at 5.57 Å and all at 7.40 Å", "energy_meV_per_magnetic_atom": -4.8}, {"order": "spins opposed in all of the Fe–Fe pairs at 4.62 Å, all at 5.57 Å and none at 7.40 Å", "energy_meV_per_magnetic_atom": -4.8}, {"order": "spins opposed in half of the Fe–Fe pairs at 4.62 Å, half at 5.57 Å and all at 7.40 Å", "energy_meV_per_magnetic_atom": -2.9}, {"order": "parallel spins", "energy_meV_per_magnetic_atom": 0}]}, "structure": {"cell": {"a": 9.259, "b": 11.535, "c": 6.235, "beta": 112.7}, "sites": [["K", "4e", 0, 0.105, 0.25], ["Fe", "4e", 0, 0.7999, 0.25], ["Ti", "8f", 0.142, 0.422, 0.1599], ["O", "8f", 0.0801, 0.2825, 0.0278], ["O", "8f", 0.1174, 0.4605, 0.4444], ["O", "8f", 0.1471, 0.096, 0.7196]], "relaxed_in": "r²SCAN+U (U = 2.5 eV on Fe and 1.4 eV on Ti)", "starting_structure": "a calculated one from the Alexandria database"}, "ground_state": {"method": "r²SCAN+U", "program": "dft", "energy_above_hull_meV_per_atom": 75}, "notes_on_the_results": {"notes": ["By their coarse meshes of k-points, the list's energies can be several meV off.", "Spins are opposed in all of the Fe–Fe pairs at 4.62 Å and in half at 5.57 Å. The spins form alternating (111) layers, 3.9 Å apart.", "This is the lowest state found from 11 collinear starts. The list's distances and energies, per Fe, are from rougher runs with fewer k-points, on the structure relaxed from parallel spins. With the full k-points, and relaxed only where that promised a gain, this state lies 5.3 meV per Fe below parallel spins. Relaxing this order promised next to no gain, so its structure is the one to which the parallel start relaxed. The list leaves out further states, from −2.8 up."]}}